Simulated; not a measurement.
{"formula": "K3Y2USe6", "space_group": "C2/m", "property": "relaxed structure and formation energy", "method": {"name": "r²SCAN+rVV10", "program": "dft", "known_error": "On compounds of Pa to Cm in our tests, with or without rVV10, it missed over 50 measured formation enthalpies by 0.07 to 0.08 eV per atom and 147 volumes by 2.2% on average. Its competing phases and elements may have used any of our builds. Put on one zero, their energies agreed within 0.13 meV per atom in nine of ten, but about one magnetic run in fifty ended in another state."}, "notes": ["A learned potential took the relaxation's first steps, and DFT finished it. No distortion of lower symmetry was looked for, except any that an order of spins or orbitals brings, so the crystal may be unstable against one.", "The values with spin–orbit coupling rest on a further run, with no atom moved and the spins started along c. All the others leave it out. With Pa to Cm we haven't tested the coupling's effect on the formation energy against measurement, and it can differ much between functionals and between programs.", "The hull is built from a list of measured and predicted phases of these elements, in the same method. Most of those were relaxed by a learned potential and then loosely by DFT, which in a few left the potential's cell as it was.", "In our tests the cohesive energies of 22 transition metals missed by 0.4 eV per atom on average, and a compound carries its elements' errors in proportion.", "In our tests the cohesive energies of Th to Cm missed by up to 1 eV per atom.", "A label such as K1 counts that element's sites, in the structure's order.", "The formation energy is relative to bcc K, hcp Y (ferromagnetic in r²SCAN+rVV10, unlike the real metal; the moments lower that metal by about 40 meV per Y atom), α-U and trigonal Se.", "Our list of phases has no other structure of this formula, so none was compared.", "A partly filled 5f shell has several states in r²SCAN, and a calculation can end in one that is up to 0.1 eV per atom above the lowest, with another gap and another ranking of the magnetic orders.", "The moments on uranium are the spins alone, without the orbital moment, which opposes the spin and is usually as large or larger. The real moments on uranium, and their order, may be quite different, or they may vanish.", "Uranium has no stable isotope, so this crystal is radioactive.", "Its two gaps alone don't show whether spin–orbit coupling has inverted the bands.", "With spin–orbit coupling a gap in r²SCAN+rVV10 is usually too narrow, unless the bands are inverted, so it needn't be nearer the real one than the gap without.", "r²SCAN+rVV10 can choose the wrong magnetic order, or give one to a crystal that really has none."], "caution": "Some of these results are doubtful; see the notes after them.", "values": {"formation_energy_eV_per_atom": -1.913, "energy_above_hull_meV_per_atom": 4, "cohesive_energy_eV_per_atom": 4.72, "band_gap_eV": 0.27, "gap_is_direct": false, "least_direct_gap_eV": 0.32, "density_g_per_cm3": 4.77, "volume_Å3_per_atom": 29.23, "magnetic_order": "ferromagnetic", "kind_of_order_is_decided_in_this_method": false, "net_moment_μB_per_formula_unit": 3.0, "formation_energy_with_spin_orbit_eV_per_atom": -1.901, "band_gap_with_spin_orbit_eV": 0.12, "dimensions_of_bonding": 3, "is_polar": false, "nearest_neighbours_Å": {"Y–Se": 2.89, "U–Se": 2.95, "K–Se": 3.24}, "neighbours": {"K1": "6 Se (2 at 3.24 and 4 at 3.30 Å) [KSe₆ octahedron, angles 79 to 101°]", "K2": "6 Se (2 at 3.25, 2 at 3.29 and 2 at 3.30 Å) [KSe₆ octahedron, angles 79 to 101°]", "Y": "6 Se at 2.89 Å [YSe₆ octahedron, angles 86 to 93°]", "U": "6 Se at 2.95 Å [USe₆ octahedron, angles 86 to 94°]", "Se1": "2 Y at 2.89 Å, 1 U at 2.95 Å and 3 K (1 at 3.24 and 2 at 3.29 Å)", "Se2": "2 Y at 2.89 Å, 1 U at 2.95 Å and 3 K (1 at 3.25 and 2 at 3.30 Å)"}, "lowest_mixture_of_other_formulas": [{"formula": "KYSe2", "space_group": "R-3m", "share_of_atoms": 0.667, "formation_energy_eV_per_atom": -2.06, "structure_is_by_analogy": true}, {"formula": "KUSe2", "space_group": "R-3m", "share_of_atoms": 0.333, "formation_energy_eV_per_atom": -1.63, "structure_is_from": "Alexandria"}], "energy_above_that_mixture_meV_per_atom": 4}, "structure": {"cell": {"a": 7.319, "b": 12.677, "c": 7.945, "beta": 107.89}, "sites": [["K", "2a", 0, 0, 0], ["K", "4g", 0, 0.3346, 0], ["Y", "4h", 0, 0.1668, 0.5], ["U", "2d", 0, 0.5, 0.5], ["Se", "4i", 0.2294, 0, 0.7097], ["Se", "8j", 0.2403, 0.3298, 0.71]], "relaxed_in": "r²SCAN+rVV10", "before_relaxation": {"source": "a calculated one from the Alexandria database", "space_group": "C2/m", "cell": {"a": 7.333, "b": 12.703, "c": 8.084, "beta": 107.6}, "sites": [["K", "2a", 0, 0, 0], ["K", "4g", 0, 0.3331, 0], ["Y", "4h", 0, 0.1666, 0.5], ["U", "2d", 0, 0.5, 0.5], ["Se", "4i", 0.233, 0, 0.7073], ["Se", "8j", 0.2371, 0.3319, 0.7071]]}}, "notes_on_the_results": {"notes": ["Another state ties with parallel spins, which are shown by convention.", "Through its 6 Se, Y shares edges with 3 Y and 3 U. Through its 6 Se, U shares edges with 6 Y. That count leaves out K.", "The magnetic order is undecided, since the lowest states are too close to rank with confidence.", "The gap depends on the order: in r²SCAN+rVV10 and on the same k-points, another state, with opposed spins and no net moment, has a gap that is 0.10 eV wider.", "The band gap is indirect, from a point near k = (0.65, 0, −0.52) to the zone-boundary point k = (0, 1, 0). Both edges of the gap belong to the majority spin. The least direct gap within one spin lies at the zone-boundary point k = (0, 1, 0). r²SCAN puts the filled 5f levels of uranium too high and the empty ones too low, so the real gap may be much wider than r²SCAN's. Here k is in the reciprocal axes of the conventional cell."]}, "run_times": {"relaxation_and_ground_state": ["The learned potential PET-OMat, first guess at the structure, which DFT may not use (12 atoms): 9 s on 4 vCPUs (AMD EPYC).", "r²SCAN+rVV10 single point (12 atoms, 30 k-points, spin-polarised): 2.3 min on 4 vCPUs (Intel Xeon).", "r²SCAN+rVV10 single point, 7 runs (spin-polarised): from 28 s (12 atoms, 4×4×4 k-mesh, light settings) to 7.0 min (24 atoms, 32 k-points, light settings) on 16 vCPUs (Intel Xeon), summing to 18 min.", "r²SCAN+rVV10 relaxation (12 atoms, 4×4×4 k-mesh, spin-polarised, 6 steps): 3.0 min on 16 vCPUs (Intel Xeon).", "r²SCAN+rVV10 single point (12 atoms, 4×4×4 k-mesh, light settings): 19 s on 4 vCPUs (Intel Xeon).", "r²SCAN+rVV10 single point, 5 runs (spin-polarised): from 64 s (24 atoms, 32 k-points, light settings) to 7.7 min (48 atoms, 48 k-points) on 16 vCPUs, summing to 15 min.", "r²SCAN+rVV10 single point with band energies, 4 runs (12 atoms, spin-polarised): from 41 s (36 k-points, bands at 16 k-points) to 2.6 min (192 k-points, bands at 15 k-points) on 16 vCPUs (Intel Xeon), summing to 6.3 min.", "r²SCAN+rVV10+SOC single point with band energies, 2 runs (12 atoms, 36 k-points): 4.2 min (bands at 16 k-points) and 14 min (with a search for the band edges over many further k-points) on 16 vCPUs (Intel Xeon).", "Together these used 16 vCPU-hours."]}}